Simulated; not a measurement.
{"formula": "Nb2O(PO4)2", "space_group": "Cmce", "property": "magnetic ground state among collinear orders", "method": {"name": "r²SCAN", "program": "dft", "known_error": "On insulators without a U in our tests, it told rightly whether a magnet has a net moment or is an antiferromagnet in 124 of 135, missed measured ordered moments by 0.4 μB on average, and gave an order to 9 of 22 that really have none. Its competing phases and elements may have used any of our builds. Put on one zero, their energies agreed within 0.13 meV per atom in nine of ten, but about one magnetic run in fifty ended in another state."}, "notes": ["The moments are spins alone, and a site's is that within a sphere whose radius is about 0.4 of its atom's shortest bond. That holds only a third to three quarters of a 4d or 5d ion's spin.", "A label such as O1 counts that element's sites, in the structure's order."], "caution": "Some of these results are doubtful; see the notes after them.", "structure": {"cell": {"a": 6.542, "b": 8.58, "c": 11.707}, "sites": [["Nb", "8f", 0, 0.2038, 0.0584], ["P", "8f", 0, 0.1061, 0.3513], ["O", "4a", 0, 0, 0], ["O", "8f", 0, 0.0643, 0.6218], ["O", "8f", 0, 0.1346, 0.2245], ["O", "16g", 0.1765, 0.1962, 0.4135]], "relaxed_in": "r²SCAN", "starting_structure": "a calculated one from the Materials Project"}, "values": {"magnetic_order": "antiferromagnetic", "kind_of_order_is_decided_in_this_method": true, "net_moment_μB_per_formula_unit": 0.0, "site_moments_μB": {"Nb": [0.44, -0.44], "O1": [0.12, -0.12]}, "list_of_orders": [{"order": "the ground state's order (spins opposed in all of the Nb–Nb pairs at 3.64 Å and all at 5.55 Å)", "energy_meV_per_magnetic_atom": -19.1}, {"order": "spins opposed in all of the Nb–Nb pairs at 3.64 Å and none at 5.55 Å", "energy_meV_per_magnetic_atom": -17.9}, {"order": "spins opposed in half of the Nb–Nb pairs at 3.64 Å and half at 5.55 Å", "energy_meV_per_magnetic_atom": -10.2}, {"order": "parallel spins", "energy_meV_per_magnetic_atom": 0}]}, "ground_state": {"method": "r²SCAN", "program": "dft", "energy_above_hull_meV_per_atom": 73}, "notes_on_the_results": {"notes": ["By their coarse meshes of k-points, the list's energies can be several meV off.", "Spins are opposed in all of the Nb–Nb pairs at 3.63 Å and in none at 3.75 Å. The spins form alternating (100) layers, 3.3 Å apart. The pairs that O bridges at over 140° are Nb–O–Nb at 3.75 Å (180°), all parallel.", "This is the lowest state found from 12 collinear starts. The list's distances and energies, per Nb, are from rougher runs with fewer k-points, on the structure relaxed from parallel spins. With the two compared states relaxed and with the full k-points, this state lies 19.3 meV per Nb below parallel spins. The list leaves out further states, from +1.5 up.", "Without a U, the gap in r²SCAN of a compound with moments on an open d shell can be several times too narrow."]}}